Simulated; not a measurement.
{"formula": "KAg(NO3)2", "space_group": "P2_1/c", "property": "effective masses", "method": {"name": "r²SCAN without spin–orbit coupling or phonons, as the bare bands' conductivity masses, averaged over each edge's carriers at 300 K", "program": "The DFT code and BoltzTraP2 26.3.1", "known_error": "We have no test on bands as narrow as its holes', whose masses depend strongly on the functional, and whose real carriers often hop as small polarons, while in our tests the electrons' masses of 12 semiconductors were 8% off HSE06's."}, "notes": ["A carrier's mass is the harmonic mean over directions.", "The distance to the next band is the least at one k-point, among the states within 0.1 eV of the edge.", "A density-of-states mass gives the effective density of states at 300 K, and can lie under the conductivity mass where a band isn't parabolic.", "Values are capped at 50 mₑ. A heavier mass is only rough, and the interpolation's noise can make it far too light.", "Coordinates of k are in the reciprocal axes of the conventional cell.", "The remaining notes are on the crystal's structure and ground state.", "r²SCAN puts Cu's and Ag's filled d levels too high, so such a compound's gap is typically 0.8 to 1.5 eV too narrow, and can close."], "structure": {"cell": {"a": 8.128, "b": 4.94, "c": 13.762, "beta": 96.55}, "sites": [["K", "4e", 0.2388, 0.0482, 0.4362], ["Ag", "4e", 0.3002, 0.5829, 0.2203], ["N", "4e", 0.0569, 0.1385, 0.165], ["N", "4e", 0.4368, 0.0454, 0.1003], ["O", "4e", 0.0787, 0.5219, 0.3531], ["O", "4e", 0.0795, 0.1362, 0.6244], ["O", "4e", 0.1711, 0.0407, 0.2234], ["O", "4e", 0.3249, 0.534, 0.5379], ["O", "4e", 0.4749, 0.2096, 0.6075], ["O", "4e", 0.4871, 0.1244, 0.8414]], "relaxed_in": "r²SCAN", "starting_structure": "a measured one from the Crystallography Open Database"}, "values": {"electron_mass_mₑ": 2.4, "electron_masses_by_direction_mₑ": {"along b": 1.4, "at 2° from [101]": 2.9, "at 27° from a": 5.8}, "electron_density_of_states_mass_mₑ": 2.4, "effective_density_of_conduction_states_at_300_K_per_cm3": 9.5e+19, "conduction_bottom_at": "zone-boundary point k = (0.5, 0, 0)", "distance_to_the_next_conduction_band_eV": 0.0, "hole_mass_mₑ": 12, "hole_masses_by_direction_mₑ": {"along b": 6.2, "at 2° from a": 13, "at 2° from the normal to the ab plane": "over 50"}, "hole_density_of_states_mass_mₑ": 9.5, "effective_density_of_valence_states_at_300_K_per_cm3": 7.3e+20, "valence_top_at": "zone-boundary point k = (0.5, 0, 0)", "distance_to_the_next_valence_band_eV": 0.0}, "ground_state": {"method": "r²SCAN", "program": "dft", "energy_above_hull_meV_per_atom": 0, "magnetic_order": "none"}, "notes_on_the_results": {"notes": ["Holes, whose edge lies at the zone-boundary point k = (0.5, 0, 0): 6.17 mₑ along b, 13.3 at 2° from a and 57 at 2° from the normal to the ab plane, with a harmonic mean of 11.8. Their density-of-states mass, with all bands and valleys, is 9.50 mₑ. At the edge's own wavevector, the next band lies 0.02 eV lower. Among the states within 0.1 eV of the edge, that vertical distance falls to zero."]}, "run_times": {"this_property": ["r²SCAN single point with band energies, 5 runs (40 atoms, 18 k-points): from 12 s (bands at 38 k-points) to 1.9 min (bands at 320 k-points) on 16 vCPUs (AMD EPYC), summing to 4.6 min.", "BoltzTraP2, band interpolation and Boltzmann transport (40 atoms, 13 bands, 208 irreducible k-points): 5 s on 4 vCPUs (Intel Xeon).", "Together these used 74 vCPU-minutes."]}}